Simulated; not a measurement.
{"formula": "Y5Tl3", "space_group": "P6_3/mcm", "property": "plasma frequency and Fermi velocity", "method": {"name": "r²SCAN", "program": "The DFT code and BoltzTraP2 26.3.1", "known_error": "In our tests on 28 metals, its plasma frequencies missed the measured ones by 13% in the median and were mostly too high, most of all in the magnets Fe and FeSn, at 1.7 and 2.6 times the measured."}, "notes": ["BoltzTraP2 interpolated the bands from 616 irreducible k-points. The sums over the Fermi surface are at 300 K, without spin–orbit coupling. The plasma frequency is Drude's, unscreened. All electrons are taken to have one mean free path λ, which isn't calculated. Correlations that make electrons heavier are left out."], "caution": "The crystal's structure or ground state is in some doubt; see the notes after the results.", "values": {"plasma_frequency_eV": 1.67, "rms_fermi_velocity_1e5_m_per_s": 1.74, "resistivity_times_mean_free_path_1e-16_ohm_m2": 35.3, "lowest_plasma_frequency_eV": 1.6, "highest_plasma_frequency_eV": 1.79, "resistivity_times_mean_free_path_along_best_axis_1e-16_ohm_m2": 30.5, "resistivity_times_mean_free_path_along_worst_axis_1e-16_ohm_m2": 38.3}, "structure": {"cell": {"a": 9.002, "c": 6.68}, "sites": [["Y", "4d", "1/3", "2/3", 0], ["Y", "6g", 0.2385, 0, 0.25], ["Tl", "6g", 0.5985, 0, 0.25]], "relaxed_in": "r²SCAN", "starting_structure": "a calculated one from the Materials Project"}, "ground_state": {"method": "r²SCAN", "program": "dft", "energy_above_hull_meV_per_atom": 10, "magnetic_order": "none"}, "notes_on_the_results": {"notes": ["The plasma frequency is 1.60 eV in the ab plane and 1.79 along c, with a root mean square of 1.67. On their own k-mesh, these sums have 1.03 states per eV and atom at the Fermi level.", "The resistivity times λ is 38.3 × 10⁻¹⁶ Ω m² in the ab plane and 30.5 along c, with a harmonic mean of 35.3.", "The remaining notes are on the crystal's structure and ground state.", "Learned potentials relaxed some other structures of this formula and put them higher, and DFT didn't calculate them, so one may still be lower."]}, "run_times": {"this_property": ["r²SCAN single point with band energies, 9 runs (16 atoms, 150 k-points): from 10 s (bands at 20 k-points) to 59 s (bands at 616 k-points) on 16 vCPUs (AMD EPYC), summing to 4.8 min.", "BoltzTraP2, band interpolation and Boltzmann transport, 5 runs (16 atoms, 10 bands): from 3 s (20 irreducible k-points) to 11 s (616 irreducible k-points) on 4 vCPUs (AMD EPYC), summing to 26 s.", "Together these used 79 vCPU-minutes."]}}